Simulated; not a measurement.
{"formula": "Ca3Al2N4", "space_group": "Pnna", "property": "phonon spectrum", "method": {"name": "harmonic phonons by finite displacements in r²SCAN", "program": "The DFT code for the forces and phonopy 4.13 for the interpolation, with our own scripts for the force constants and sums", "known_error": "In our tests of r²SCAN on insulators without moments, the highest optical frequency at Γ, without any longitudinal shift, was typically 1.3% from the measured one (91 crystals) and the entropy at 298 K 1.2% (62), with nine in ten within about 6 and 4%, but one soft polar mode was 30% too low."}, "notes": ["The force constants are from frozen waves at 8 distinct wavevectors, on a superlattice that is at least 11 Å across.", "The LO–TO splitting is from Born charges and ε∞ found by perturbation theory with r²SCAN.", "The optical frequencies at Γ are without the shift of the longitudinal modes.", "The sums over the modes are given whether or not the crystal survives to each temperature, and leave out anharmonicity and thermal expansion.", "An instability between the calculated wavevectors could be missed, as could a weak one to a uniform strain.", "The Debye temperature is that of a Debye spectrum with the same mean frequency, and can lie far from the usual one, which rests on the sound waves.", "The dispersion's lines are in the reciprocal axes of the conventional cell, and run from Γ up to the wave that doubles the primitive cell. A point with * is interpolated, which is least sure for the lowest branches, and can make a real mode imaginary. At ζ = 0 the longitudinal modes have their shift for that direction. Only the lowest and the highest modes are listed, and … stands for the rest.", "Wavevectors q are in the reciprocal axes of the conventional cell.", "The remaining notes are on the crystal's structure and ground state.", "The gap in r²SCAN is typically 20 to 30% too narrow, by our tests."], "values": {"has_imaginary_modes": false, "highest_frequency_cm-1": 797, "optical_frequencies_at_gamma_cm-1": [45, 63, 88, 105, 105, 126, 130, 135, 142, 145, 149, 149, 154, 162, 162, 175, 175, 176, 181, 186, 189, 196, 202, 205, 214, 215, 218, 222, 233, 233, 234, 235, 237, 244, 245, 252, 253, 273, 274, 275, 277, 279, 296, 299, 303, 305, 328, 328, 334, 335, 340, 343, 346, 349, 357, 364, 364, 373, 395, 396, 408, 410, 418, 429, 439, 443, 444, 444, 445, 449, 457, 513, 514, 523, 545, 547, 550, 555, 561, 572, 572, 589, 598, 601, 606, 610, 630, 640, 643, 649, 658, 662, 669, 669, 678, 691, 711, 712, 712, 716, 721, 731, 732, 768, 768], "highest_longitudinal_frequency_at_gamma_cm-1": 797, "frequencies_at_zone_boundary_cm-1": {"q = (0, 0, 1/2)": [51, 51, 79, 79, 88, 88, 116, 116, 121, 121, 124, 124, 135, 135, 154, 154, 168, 168, 168, 168, 172, 172, 182, 182, 187, 187, 209, 209, 213, 213, 225, 225, 233, 233, 247, 247, 261, 261, 263, 263, 278, 278, 280, 280, 293, 293, 300, 300, 333, 333, 336, 336, 338, 338, 339, 339, 351, 351, 372, 372, 391, 391, 402, 402, 413, 413, 436, 436, 444, 444, 445, 445, 447, 447, 517, 517, 537, 537, 550, 550, 555, 555, 573, 573, 600, 600, 600, 600, 633, 633, 642, 642, 663, 663, 666, 666, 671, 671, 707, 707, 716, 716, 730, 730, 748, 748, 755, 755], "q = (0, 1/2, 0)": [53, 53, 67, 67, 104, 104, 117, 117, 120, 120, 129, 129, 157, 157, 164, 164, 168, 168, 179, 179, 182, 182, 189, 189, 196, 196, 206, 206, 218, 218, 230, 230, 231, 231, 231, 231, 255, 255, 255, 255, 265, 265, 281, 281, 288, 288, 302, 302, 308, 308, 318, 318, 335, 335, 337, 337, 348, 348, 352, 352, 362, 362, 419, 419, 427, 427, 428, 428, 441, 441, 453, 453, 500, 500, 511, 511, 526, 526, 538, 538, 552, 552, 565, 565, 598, 598, 625, 625, 625, 625, 656, 656, 662, 662, 674, 674, 676, 676, 709, 709, 714, 714, 721, 721, 732, 732, 791, 791], "q = (1/2, 0, 0)": [84, 84, 103, 103, 104, 104, 112, 112, 124, 124, 133, 133, 157, 157, 161, 161, 173, 173, 181, 181, 182, 182, 200, 200, 206, 206, 209, 209, 212, 212, 222, 222, 226, 226, 226, 226, 239, 239, 241, 241, 261, 261, 270, 270, 285, 285, 286, 286, 314, 314, 317, 317, 339, 339, 345, 345, 349, 349, 360, 360, 376, 376, 386, 386, 412, 412, 438, 438, 444, 444, 455, 455, 459, 459, 518, 518, 545, 545, 555, 555, 569, 569, 574, 574, 594, 594, 599, 599, 629, 629, 643, 643, 667, 667, 670, 670, 674, 674, 700, 700, 712, 712, 724, 724, 747, 747, 755, 755], "q = (0, 1/2, 1/2)": [92, 92, 95, 95, 105, 105, 107, 107, 120, 120, 123, 123, 140, 140, 152, 152, 159, 159, 168, 168, 184, 184, 185, 185, 195, 195, 205, 205, 220, 220, 228, 228, 230, 230, 247, 247, 256, 256, 256, 256, 260, 260, 285, 285, 289, 289, 301, 301, 311, 311, 325, 325, 339, 339, 341, 341, 346, 346, 348, 348, 388, 388, 393, 393, 428, 428, 439, 439, 442, 442, 444, 444, 505, 505, 506, 506, 522, 522, 546, 546, 552, 552, 562, 562, 599, 599, 622, 622, 627, 627, 651, 651, 665, 665, 666, 666, 684, 684, 706, 706, 723, 723, 723, 723, 731, 731, 768, 768], "q = (1/2, 0, 1/2)": [95, 95, 100, 100, 117, 117, 118, 118, 132, 132, 140, 140, 145, 145, 160, 160, 162, 162, 172, 172, 175, 175, 187, 187, 202, 202, 206, 206, 215, 215, 221, 221, 231, 231, 233, 233, 246, 246, 252, 252, 266, 266, 274, 274, 278, 278, 282, 282, 302, 302, 336, 336, 338, 338, 346, 346, 348, 348, 355, 355, 379, 379, 388, 388, 409, 409, 437, 437, 446, 446, 452, 452, 460, 460, 523, 523, 532, 532, 558, 558, 570, 570, 573, 573, 595, 595, 605, 605, 613, 613, 659, 659, 663, 663, 664, 664, 682, 682, 693, 693, 713, 713, 726, 726, 745, 745, 756, 756], "q = (1/2, 1/2, 0)": [101, 101, 101, 101, 108, 108, 108, 108, 142, 142, 142, 142, 159, 159, 159, 159, 183, 183, 183, 183, 198, 198, 198, 198, 202, 202, 202, 202, 212, 212, 212, 212, 229, 229, 229, 229, 248, 248, 248, 248, 263, 263, 263, 263, 285, 285, 285, 285, 292, 292, 292, 292, 342, 342, 342, 342, 355, 355, 355, 355, 365, 365, 365, 365, 438, 438, 438, 438, 452, 452, 452, 452, 505, 505, 505, 505, 534, 534, 534, 534, 569, 569, 569, 569, 599, 599, 599, 599, 634, 634, 634, 634, 664, 664, 664, 664, 706, 706, 706, 706, 722, 722, 722, 722, 741, 741, 741, 741], "q = (1/2, 1/2, 1/2)": [104, 104, 109, 109, 110, 110, 125, 125, 134, 134, 148, 148, 152, 152, 159, 159, 164, 164, 165, 165, 180, 180, 187, 187, 199, 199, 206, 206, 222, 222, 228, 228, 240, 240, 243, 243, 243, 243, 252, 252, 257, 257, 266, 266, 277, 277, 292, 292, 295, 295, 309, 309, 328, 328, 339, 339, 351, 351, 358, 358, 361, 361, 373, 373, 433, 433, 437, 437, 451, 451, 457, 457, 502, 502, 506, 506, 523, 523, 541, 541, 568, 568, 571, 571, 599, 599, 602, 602, 624, 624, 644, 644, 659, 659, 662, 662, 709, 709, 713, 713, 715, 715, 725, 725, 730, 730, 746, 746]}, "dispersion_cm-1": {"(ζ, 0, 0)": {"ζ = 0": [0, 0, 0, 45, 63, 88, 105, 106, 126, 130, 135, 142, 145, 149, 149, 154, 162, "…", 731, 732, 752, 768, 776], "ζ = 1/4*": [56, 66, 69, 91, 94, 103, 111, 116, 122, 129, 130, 136, 138, 153, 154, "…", 733, 737, 741, 765, 767], "ζ = 1/2": [84, 84, 103, 103, 104, 104, 112, 112, 124, 124, 133, 133, 157, 157, 161, 161, 173, 173, 181, 181, 182, 182, 200, 200, 206, 206, 209, 209, 212, 212, "…", 700, 700, 712, 712, 724, 724, 747, 747, 755, 755]}, "(0, ζ, 0)": {"ζ = 0": [0, 0, 0, 45, 87, 88, 105, 117, 126, 130, 135, 142, 145, 149, 154, 155, 162, "…", 721, 731, 768, 768, 797], "ζ = 1/4*": [30, 36, 57, 69, 87, 89, 109, 119, 124, 128, 135, 138, 150, 155, 157, "…", 721, 728, 750, 782, 796], "ζ = 1/2": [53, 53, 67, 67, 104, 104, 117, 117, 120, 120, 129, 129, 157, 157, 164, 164, 168, 168, 179, 179, 182, 182, 189, 189, 196, 196, 205, 205, 218, 218, "…", 709, 709, 714, 714, 721, 721, 732, 732, 791, 791]}, "(0, 0, ζ)": {"ζ = 0": [0, 0, 0, 45, 63, 88, 105, 105, 126, 130, 135, 142, 145, 149, 154, 162, 162, "…", 731, 732, 744, 768, 768], "ζ = 1/4*": [31, 41, 52, 69, 73, 95, 97, 105, 121, 126, 132, 133, 135, 157, 159, "…", 731, 734, 747, 762, 764], "ζ = 1/2": [51, 51, 79, 79, 88, 88, 116, 116, 121, 121, 124, 124, 135, 135, 154, 154, 168, 168, 168, 168, 172, 172, 182, 182, 187, 187, 209, 209, 213, 213, "…", 707, 707, 716, 716, 730, 730, 748, 748, 755, 755]}}, "density_of_states": {"bin_width_cm-1": 40, "percent_of_modes": [0, 1, 6, 7, 9, 9, 8, 6, 9, 4, 4, 5, 2, 5, 4, 4, 6, 5, 5, 1]}, "mean_frequency_cm-1": 379, "mean_frequency_by_element_cm-1": {"Ca": 208, "Al": 438, "N": 478}, "debye_temperature_of_the_mean_frequency_K": 727, "widest_gap_cm-1": 0, "zero_point_energy_meV_per_atom": 70.5, "vibrational_free_energy_meV_per_atom": {"50 K": 70, "100 K": 69, "200 K": 61, "298 K": 47, "600 K": -34, "1000 K": -196}, "vibrational_entropy_J_per_K_mol_atoms": {"50 K": 0.8, "100 K": 3.8, "200 K": 11.2, "298 K": 17.8, "600 K": 32.6, "1000 K": 44.6}, "isochoric_heat_capacity_J_per_K_mol_atoms": {"50 K": 2.2, "100 K": 7.1, "200 K": 14.4, "298 K": 18.6, "600 K": 22.9, "1000 K": 24.2}, "isochoric_specific_heat_at_298_K_J_per_g_K": 0.726, "mean_on_site_force_constant_N_per_m": {"Ca": 122, "Al": 363, "N": 217}, "rms_displacement_along_one_axis_at_298_K_Å": {"Ca": 0.088, "Al": 0.067, "N": 0.082}, "rms_displacement_along_one_axis_at_0_K_Å": {"Ca": 0.049, "Al": 0.044, "N": 0.057}, "rms_displacement_by_axis_at_298_K_Å": {"Ca": {"a": 0.079, "b": 0.097, "c": 0.088}, "Al": {"a": 0.066, "b": 0.061, "c": 0.073}, "N": {"a": 0.084, "b": 0.073, "c": 0.089}}}, "structure": {"cell": {"a": 5.637, "b": 9.724, "c": 9.019}, "sites": [["Ca", "4c", 0.25, 0, 0.0969], ["Ca", "8e", 0.1173, 0.1548, 0.4148], ["Al", "4c", 0.25, 0, 0.7703], ["Al", "4d", 0.6661, 0.25, 0.25], ["N", "8e", 0.0086, 0.0963, 0.6663], ["N", "8e", 0.1194, 0.6466, 0.6231]], "relaxed_in": "r²SCAN", "starting_structure": "a calculated one from the Open Quantum Materials Database"}, "ground_state": {"method": "r²SCAN", "program": "dft", "energy_above_hull_meV_per_atom": 9, "magnetic_order": "none"}, "notes_on_the_results": {"notes": ["The zone's boundary is listed only where a wave doubles the cell. The softest mode there has 68% of its kinetic energy on Ca, 16% on Al and 16% on N, and moves the atoms mostly along b. Ca moves furthest.", "The spectrum has no gap wider than 6 cm⁻¹.", "The remaining notes are on the crystal's structure and ground state.", "The crystal lies 9 meV per atom above another structure of this formula, a measured one (COD 4321678) in space group P2_12_12_1."]}, "run_times": {"this_property": ["r²SCAN single point (36 atoms, 32 k-points): 24 s on 4 vCPUs (AMD EPYC).", "r²SCAN single point, 129 runs: from 8 s (36 atoms, 32 k-points) to 81 s (72 atoms, 16 k-points) on 16 vCPUs, summing to 63 min.", "r²SCAN DFPT permittivity and Born charges with their ground state (36 atoms, 24 k-points, further k-points of its own for the field's response): 18 s on 16 vCPUs (AMD EPYC).", "phonopy, phonon spectrum and thermal properties from given force constants (36 atoms): 8 s on 4 vCPUs (AMD EPYC).", "phonopy, phonon density of states from given force constants (36 atoms): 2 s on 4 vCPUs (Intel Xeon).", "phonopy, phonon dispersion from given force constants (36 atoms): 2 s on 4 vCPUs (Intel Xeon).", "Together these used 17 vCPU-hours."]}}